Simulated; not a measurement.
{"formula": "Sr2LaUS6", "space_group": "P2_1/c", "property": "altermagnetism and spin splitting", "method": {"name": "r²SCAN+rVV10", "program": "dft", "known_error": "Its classing of a given order agreed with a second analysis for all 137 antiferromagnets in our tests, so it is as sure as the calculated order and structure."}, "notes": ["The values leave out spin–orbit coupling.", "The remaining notes are on the crystal's structure and ground state.", "A partly filled 5f shell has several states in r²SCAN, and a calculation can end in one that is up to 0.1 eV per atom above the lowest, with another gap and another ranking of the magnetic orders.", "The moments on uranium are the spins alone, without the orbital moment, which opposes the spin and is usually as large or larger. The real moments on uranium, and their order, may be quite different, or they may vanish.", "r²SCAN puts the filled 5f levels of uranium too high and the empty ones too low, so the real gap may be much wider than r²SCAN's.", "With spin–orbit coupling a gap in r²SCAN+rVV10 is usually too narrow, so it needn't be nearer the real one than the gap without.", "r²SCAN+rVV10 can choose the wrong magnetic order, or give one to a crystal that really has none."], "caution": "The crystal's structure or ground state is in some doubt; see the notes after the results.", "values": {"is_altermagnet": false, "largest_spin_moment_within_a_sphere_μB": 1.18, "best_other_order_less_best_altermagnet_meV_per_magnetic_atom": -1.1}, "structure": {"cell": {"a": 6.975, "b": 7.542, "c": 12.352, "beta": 124.11}, "sites": [["Sr", "4e", 0.2791, 0.0832, 0.75], ["La", "2a", 0, 0, 0], ["U", "2d", 0.5, 0, 0.5], ["S", "4e", 0.1348, 0.0471, 0.2624], ["S", "4e", 0.2606, 0.6811, 0.0634], ["S", "4e", 0.3969, 0.2037, 0.0695]], "relaxed_in": "r²SCAN+rVV10", "starting_structure": "a calculated one from the Alexandria database"}, "ground_state": {"method": "r²SCAN+rVV10", "program": "dft", "energy_above_hull_meV_per_atom": 41, "magnetic_order": "antiferromagnetic"}, "notes_on_the_results": {"notes": ["In the calculated order, spins are opposed in all of the U–U pairs at 6.98 Å and in all at 7.24 Å. The real crystal's pattern can be another.", "It isn't an altermagnet, since a translation takes one spin's atoms to the other's, which makes the two spins' bands the same at every k-point. Of the orders that were searched, the best altermagnet lies 1.1 meV per U higher. That compares the best order of each sort on the structure and k-points of the search's rougher runs, and so leaves out what each gains by relaxing.", "The remaining notes are on the crystal's structure and ground state.", "The ground state's band edges weren't searched for again with spin–orbit coupling, so its gap with that may be too wide."]}}